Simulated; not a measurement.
{"formula": "Eu4OBr6", "space_group": "P6_3mc", "property": "surface energy and band edges", "of": {"face": "(1 0 -1 0)", "termination": "Br, with 2 Br at 0.60 Å beneath it as cut"}, "method": {"name": "r²SCAN+rVV10 on a slab, with HSE06 for the band edges that are marked so", "program": "our DFT code", "known_error": "Magnets with a gap are untested, and on ten faces of other crystals ionisation energies were on average 0.8 eV too low in r²SCAN and 0.4 eV off in HSE06, and up to 1.7 and 1.1 too low."}, "notes": ["The slab was started in the crystal's magnetic order, and no other was tried at the face.", "The band edges are the crystal's own, and leave out the face's states in the gap.", "The moments are sizes, for each element's outermost atoms, however deep those lie. Each is within a sphere whose radius is about 0.4 of its atom's shortest bond, so a change in that bond at the face changes the value by that alone.", "The cut breaks 13.8 Eu–Br (3.11 to 3.71 Å) bonds per nm², for the two new faces together.", "The slab's atoms weren't shaken in DFT, so any distortion that orders the orbitals at the face may have been missed. In our tests with a U on six faces whose ions have a choice of orbitals, shaking lowered two surface energies, by 12 and 23%.", "The slab is bare and stoichiometric. A learned potential (PET-OMat) chose its cut and starting positions, from which r²SCAN+rVV10 relaxed it, with its middle held. A reconstruction may have been missed.", "The remaining notes are on the crystal's structure and ground state.", "r²SCAN can make the volume of a compound of divalent Eu 5% too small.", "r²SCAN puts europium's filled 4f states too high, so the real gap may be much wider than r²SCAN's.", "r²SCAN+rVV10 can choose the wrong magnetic order, or give one to a crystal that really has none."], "values": {"surface_energy_J_per_m2": 0.33, "ionisation_energy_eV": 3.4, "electron_affinity_eV": 2.17, "ionisation_energy_hse06_eV": 5.07, "electron_affinity_hse06_eV": 1.96, "gap_at_face_eV": 1.11, "empty_surface_states_below_conduction_bottom_eV": 0.12, "tensile_surface_stress_averaged_over_directions_N_per_m": 0.3, "outer_atoms_move_out_from_slab_middle_A": {"Br": 0.09}, "moment_within_spheres_of_topmost_atoms_μB": {"Eu": 6.68}, "their_moment_within_spheres_in_the_crystal_μB": {"Eu": 6.7}}, "structure": {"cell": {"a": 9.734, "c": 7.421}, "sites": [["Eu", "2b", "1/3", "2/3", 0], ["Eu", "6c", 0.2002, 0.7998, 0.4151], ["O", "2b", "1/3", "2/3", 0.3149], ["Br", "6c", 0.1376, 0.8624, 0.028], ["Br", "6c", 0.4668, 0.5332, 0.7102]], "relaxed_in": "r²SCAN+rVV10", "starting_structure": "a measured one from the Crystallography Open Database", "slab": {"atoms": 66, "thickness_A": 25.3, "surface_cell": {"a": 7.42, "b": 9.73, "gamma": 90.0}}}, "ground_state": {"method": "r²SCAN+rVV10", "program": "our DFT code", "energy_above_hull_meV_per_atom": 0, "magnetic_order": "ferromagnetic"}, "notes_on_the_results": {"notes": ["The band edges in HSE06 rest on its gap for the crystal, of 3.12 eV. With divalent europium this gap depends on the code: VASP's is usually about 0.3 eV narrower than our DFT code's."]}, "run_times": {"this_property": ["The learned potential PET-OMat, first guess at the structure, which DFT may not use (22 atoms): 8 s on 4 vCPUs (AMD EPYC).", "The learned potential PET-OMat, screening and relaxations of candidate slabs, 4 runs: from 1.8 min (at most 96 atoms, 1 face) to 5.8 min (at most 96 atoms, 11 faces) on 16 vCPUs (AMD EPYC), summing to 12 min.", "Our DFT code, r²SCAN+rVV10 relaxation in a fixed cell, 5 runs (spin-polarised, cell with vacuum): from 87 s (44 atoms, 6 k-points, 4 steps) to 4.8 min (88 atoms, 3 k-points, 5 steps) on 16 vCPUs (AMD EPYC), summing to 15 min.", "Our DFT code, r²SCAN+rVV10 single point, 7 runs (spin-polarised, cell with vacuum): from 49 s (44 atoms, 4 k-points) to 3.8 min (110 atoms, 6 k-points) on 16 vCPUs (AMD EPYC), summing to 14 min.", "Our DFT code, r²SCAN+rVV10 single point, 3 runs (22 atoms, spin-polarised): from 57 s (3×3×3 k-mesh) to 89 s (30 k-points) on 4 vCPUs (AMD EPYC), summing to 3.5 min.", "Our DFT code, r²SCAN+rVV10 single point with band energies, 3 runs (spin-polarised): from 20 s (22 atoms, 3×3×3 k-mesh, bands at 1 k-point) to 17 min (110 atoms, 6 k-points, bands at 14 k-points, cell with vacuum) on 16 vCPUs (AMD EPYC), summing to 23 min.", "Our DFT code, HSE06 single point with band energies (22 atoms, 3×3×3 k-mesh, bands at 1 k-point, spin-polarised): 71 s on 32 vCPUs (AMD EPYC).", "Our DFT code, HSE06 single point, 2 runs (spin-polarised, cell with vacuum): 3.9 min (44 atoms, 4 k-points) and 6.9 min (66 atoms, 2 k-points) on 16 vCPUs (AMD EPYC).", "Together these used 21 vCPU-hours.", "These runs were for 3 cuts of its faces together."]}}